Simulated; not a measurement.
{"formula": "Fr2PdBr5", "space_group": "P4/mmm", "property": "band gap and magnetic moments under pressure", "method": {"name": "r²SCAN+rVV10, from cells of slightly less and more volume with the shape and atoms relaxed, at 0 K", "program": "dft", "known_error": "In our tests of r²SCAN on nine mostly stiff crystals without moments, the gap's dE/d ln V was on average 1.0 eV from the measured one and its dE/dP 7 meV per GPa, though a soft crystal's error per GPa can be many times that, and those tests say nothing of a magnet's slopes."}, "notes": ["The values leave out spin–orbit coupling.", "The remaining notes are on the crystal's structure and ground state.", "Nearly all the compounds of Fr from which the hull is built are copies of like elements' compounds, so a missing competing phase is likelier than usual.", "r²SCAN+rVV10 can choose the wrong magnetic order, or give one to a crystal that really has none."], "caution": "Some of these results are doubtful; see the notes after them.", "values": {"gap_slope_with_pressure_meV_per_GPa": -50.0, "gap_slope_with_log_volume_eV": 0.67, "least_direct_gap_slope_with_log_volume_eV": 0.19, "log_moment_slope_with_log_volume": null, "hydrostatic_bulk_modulus_GPa": 13.4}, "structure": {"cell": {"a": 7.515, "c": 5.362}, "sites": [["Fr", "2e", 0, 0.5, 0.5], ["Pd", "1a", 0, 0, 0], ["Br", "1b", 0, 0, 0.5], ["Br", "4j", 0.2345, 0.2345, 0]], "relaxed_in": "r²SCAN+rVV10", "starting_structure": "a guess, made by putting other elements into another crystal's structure, with its cell estimated from like compounds, by learned potentials and a fit to DFT's volumes"}, "ground_state": {"method": "r²SCAN+rVV10", "program": "dft", "energy_above_hull_meV_per_atom": 0, "band_gap_eV": 0.15, "magnetic_order": "antiferromagnetic"}, "notes_on_the_results": {"notes": ["With 1% less and more volume (steps of 0.01 in ln V), and the shape and atoms relaxed, in the same magnetic order, the pressure changes by +0.14 and −0.13 GPa, which is a bulk modulus of 13.4 GPa. Each 1% of volume changes a by 0.44% and c by 0.11%.", "The r²SCAN+rVV10 gap changes by −7 meV when squeezed and by +7 meV when stretched, so dE/d ln V is 0.67 eV and dE/dP is −50.0 meV per GPa.", "The least direct gap changes by −2 meV when squeezed and by +2 meV when stretched, so its dE/d ln V is 0.19 eV and its dE/dP is −13.8 meV per GPa.", "The moments are too weak for a slope, at 0.033 μB per atom. From the squeezed cell to the stretched one, the integral of the spin density's size is 0.033, 0.033 and 0.033 μB per atom.", "A slope of under 1 eV in the volume is within the method's error, so even its sign is unsure.", "The remaining notes are on the crystal's structure and ground state.", "In r²SCAN+rVV10, a gap as narrow as this crystal's is often half the real one, or less."]}, "run_times": {"this_property": ["r²SCAN+rVV10 relaxation in a fixed cell, 6 runs (16 atoms, 72 k-points, spin-polarised): from 48 s (1 step) to 2.3 min (3 steps) on 16 vCPUs, summing to 8.6 min.", "r²SCAN+rVV10 single point with band energies, 3 runs (16 atoms, 72 k-points, bands at 59 k-points, spin-polarised): 40 to 71 s each on 16 vCPUs, summing to 3.0 min.", "Together these used 3.1 vCPU-hours."]}}